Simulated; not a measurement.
{"formula": "SrCuScTe2Se", "space_group": "Cmcm", "property": "lattice thermal conductivity", "of": {"temperature_K": 300}, "method": {"name": "the phonons' Boltzmann equation with three-phonon, four-phonon and isotope scattering, and wave-like tunnelling between branches, on forces from r²SCAN+rVV10", "program": "The DFT code, phono3py 4.13 and FourPhonon 1.3, with our own scripts for the force constants", "known_error": "In our test of r²SCAN near 300 K on 44 crystals that are bonded in three dimensions, it lay typically 13% above single crystals' measured values and 50% above polycrystals', and one in ten was off by a factor of 2."}, "notes": ["The crystal is taken as perfectly ordered, and any mixing of its elements on one kind of site, as in a solid solution, would usually lower the conductivity, and greatly if their masses differ widely.", "The conductivity is a mean over directions, for the perfect lattice as it is at 0 K, whether or not that survives to this temperature.", "The force constants were fitted to the forces in 118 randomly displaced supercells, with Born charges found by perturbation theory with r²SCAN.", "The strongest bonds set the cubic forces' share, which says little of a loosely held atom.", "The carriers' medians are weighted by the heat that each mode carries, and that of the free path needn't be the product of the other two. These medians follow whichever modes still carry the heat, so more scattering can raise them.", "Branches are counted from the lowest at each wavevector.", "The phonons' mesh has 750 wavevectors, and a listed mode's share of the heat is that of all its equivalent wavevectors together. The modes nearest Γ also stand for the longer waves that the mesh misses, so their shares, and those of the lowest frequencies, depend on the mesh.", "Tunnelling between branches is in the conductivity, and is left out of the shares of the heat and of the medians.", "Wavevectors q are in the reciprocal axes of the conventional cell.", "The values leave out spin–orbit coupling.", "The remaining notes are on the crystal's structure and ground state.", "r²SCAN+rVV10 puts Cu's and Ag's filled d levels too high, so such a compound's gap is typically 0.6 to 1.1 eV too narrow, and can close.", "With spin–orbit coupling a gap in r²SCAN+rVV10 is usually too narrow, so it needn't be nearer the real one than the gap without."], "structure": {"cell": {"a": 4.16, "b": 14.126, "c": 10.426}, "sites": [["Sr", "4c", 0, 0.2655, 0.25], ["Cu", "4c", 0, 0.5246, 0.25], ["Sc", "4a", 0, 0, 0], ["Te", "8f", 0, 0.3602, 0.5564], ["Se", "4c", 0, 0.9318, 0.25]], "relaxed_in": "r²SCAN+rVV10", "starting_structure": "a calculated one from the Open Quantum Materials Database"}, "values": {"conductivity_W_per_m_K": 2.3, "conductivity_by_axis_W_per_m_K": {"a": 3.2, "b": 1.6, "c": 2.1}, "isotopically_pure_conductivity_W_per_m_K": 2.3, "conductivity_in_100_nm_grains_W_per_m_K": 1.8, "conductivity_by_axis_within_one_100_nm_grain_W_per_m_K": {"a": 2.5, "b": 1.1, "c": 1.7}, "frequency_below_which_heat_is_carried_in_100_nm_grains_cm-1": {"50%": 52, "90%": 141}, "percent_of_heat_by_the_lowest_three_branches_in_100_nm_grains": 55, "lattice_thermal_diffusivity_mm2_per_s": 1.5, "isochoric_heat_capacity_MJ_per_m3_K": 1.57, "heat_carriers": {"median_free_path_nm": 21, "median_speed_km_per_s": 2.0, "median_lifetime_ps": 10, "percent_of_heat_capacity_that_carries_half_the_heat": 1.5}, "frequency_below_which_heat_is_carried_cm-1": {"50%": 43, "90%": 123}, "percent_of_heat_by_frequency_cm-1": {"0 to 20": 14, "20 to 40": 31, "40 to 60": 24, "60 to 80": 10, "80 to 100": 6, "100 to 120": 5, "120 to 140": 2, "140 to 160": 1, "160 to 180": 2, "over 180": 5}, "percent_of_heat_by_branch": {"1": 24, "2": 19, "3": 22, "4": 4, "5": 4, "6": 1, "7 to 36": 26}, "modes_that_carry_the_most_heat": [{"branch": 3, "at": "q = (0, 1/5, 0)", "equivalent_wavevectors": 2, "frequency_cm-1": 18, "speed_km_per_s": 3.7, "lifetime_ps": 94, "percent_of_heat": 3.2}, {"branch": 3, "at": "q = (1/15, 0, 0)", "equivalent_wavevectors": 2, "frequency_cm-1": 22, "speed_km_per_s": 4.1, "lifetime_ps": 56, "percent_of_heat": 2.9}, {"branch": 1, "at": "q = (1/15, 1/5, 0)", "equivalent_wavevectors": 4, "frequency_cm-1": 16, "speed_km_per_s": 2.1, "lifetime_ps": 120, "percent_of_heat": 2.9}, {"branch": 3, "at": "q = (1/15, 1/5, 1/5)", "equivalent_wavevectors": 8, "frequency_cm-1": 38, "speed_km_per_s": 3.7, "lifetime_ps": 14, "percent_of_heat": 1.9}, {"branch": 3, "at": "q = (1/15, 1/5, 0)", "equivalent_wavevectors": 4, "frequency_cm-1": 30, "speed_km_per_s": 4.1, "lifetime_ps": 21, "percent_of_heat": 1.7}, {"branch": 1, "at": "q = (1/15, 1/5, 1/5)", "equivalent_wavevectors": 8, "frequency_cm-1": 20, "speed_km_per_s": 2.1, "lifetime_ps": 36, "percent_of_heat": 1.6}, {"branch": 3, "at": "q = (1/15, 0, 1/5)", "equivalent_wavevectors": 4, "frequency_cm-1": 33, "speed_km_per_s": 3.8, "lifetime_ps": 19, "percent_of_heat": 1.5}, {"branch": 3, "at": "q = (0, 1/5, 1/5)", "equivalent_wavevectors": 4, "frequency_cm-1": 32, "speed_km_per_s": 3.8, "lifetime_ps": 16, "percent_of_heat": 1.3}], "heat_capacity_weighted_anharmonic_linewidth_percent_of_frequency": 2.8, "cubic_forces_at_classical_thermal_displacements_percent_of_harmonic": 21, "four_phonon_percent_of_heat_carrying_phonons_scattering": 9, "tunnelling_percent_of_conductivity": 8}, "ground_state": {"method": "r²SCAN+rVV10", "program": "dft", "energy_above_hull_meV_per_atom": 16, "magnetic_order": "none"}, "notes_on_the_results": {"notes": ["The conductivity would be 10% higher without four-phonon scattering, and unchanged in the relaxation-time approximation.", "Our own correction for the longest sound waves, which phono3py's mesh samples poorly, gives 9% of the conductivity.", "The grains' walls are taken to scatter every phonon. The conductivity in grains includes 0.18 W/(m K) of tunnelling, which was calculated again with the walls' scattering added to the modes' widths. The values by axis within one grain include tunnelling.", "Tunnelling isn't calculated again for the mean values without four-phonon scattering and with one isotope of each element, but is held at 0.18 W/(m K).", "By the fitted force constants, the lowest optical mode at Γ is 54 cm⁻¹, moving the atoms mostly along a, with 86% of its kinetic energy on Te and 14% on Sc; and the lowest mode of the waves that double the cell, at q = (0, 0, 1/2), is 33 cm⁻¹, moving the atoms mostly along a, with 50% of its kinetic energy on Te, 15% on Sr, 13% on Se and 13% on Cu. Under 40 cm⁻¹ the fit can be off by tens of cm⁻¹, and can hide a weak instability. A mode can be low because its atoms are heavy, so these shares needn't show which atom is held most loosely.", "A separate calculation of its harmonic spectrum, by frozen waves, found no imaginary mode at its own wavevectors."]}, "run_times": {"this_property": ["Drawing of randomly displaced supercells: 1 s on 4 vCPUs (AMD EPYC).", "r²SCAN+rVV10 single point, 122 runs: from 11 s (48 atoms, 4 k-points) to 82 s (60 atoms, 24 k-points) on 16 vCPUs (AMD EPYC), summing to 49 min.", "r²SCAN DFPT permittivity and Born charges with their ground state (12 atoms, 96 k-points, 324-point k-mesh for the density and further k-points of its own for the field's response): 4.2 min on 16 vCPUs (AMD EPYC).", "phono3py and FourPhonon, phonon Boltzmann transport with three-phonon scattering and randomly sampled four-phonon processes, after a fit of force constants to given forces (12 atoms, 750 three-phonon q-points): 4.4 min on 16 vCPUs (AMD EPYC).", "Together these used 15 vCPU-hours."]}}